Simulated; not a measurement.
{"material": "amorphous Si₀.₈Hf₀.₂O₂ on InAs", "family": "amorphous insulators on silicon, germanium and other cubic channels", "design": {"channel": "InAs", "host": "Si", "guest": "Hf", "share": 0.2, "nitrogen": 0}, "what": "one cell of amorphous Si₀.₈Hf₀.₂O₂", "formula": "Hf7O70Si28", "method": "Quenched from the melt with the learned potential PET-MAD, which also gave the vibrations, and relaxed with its cell in r²SCAN (our DFT code). The gap with vibrations is from one snapshot, so its difference from the gap at rest is noisy. A gap is at Γ. It passes over one filled level for every 20 anions, and up to as many empty ones that are spread over fewer than ten atoms. The optical permittivity is from r²SCAN in VASP.", "check_against_measurements": {"summary": "This method failed its check, against internal photoemission from one group on 12 channels and photoemission from seven groups on silicon. Between channels, a change in the insulator's conduction edge over the channel's valence edge was 0.68 eV off (root mean square), where 0.5 was allowed and predicting no change gives 0.70. A change of insulator was 0.69 eV off for electrons, against 0.64, and 0.87 for holes, against 0.92. Without silica, both were about twice as far off as predicting no change. Against internal photoemission, the conduction edges of insulators other than silica lay 0.5 eV too low on silicon, on average, and 0.5 eV too high on germanium. Barriers for holes were 0.7 eV too high on average, and Al₂O₃'s and HfO₂'s on silicon 0.9 to 2.3 eV too high. Nine of the alloy channels weren't compared, SiGe among them. The channel's gap, which the barrier for electrons subtracts, is unchecked, as are the density, the permittivity and the bonds.", "properties": {}}, "caveats": ["By our own rule, a cell is partly crystallised if its cations' strongest Bragg peak is over half a perfect crystal's. Glassy ones have 0.15 to 0.4 of it, and some lie between.", "The hybrid's gaps of these glasses can miss those of real films by about 2 eV either way. Silica's is 9.9 eV against a measured 8.9 (Afanas'ev and Stesmans, 2000)."], "quench_ps": 13.8, "partly_crystallised": false, "density_g_cm3": 3.363, "optical_permittivity_zz": 2.388, "gap_ev": {"r2scan": 6.024, "hse06": 6.934, "dielectric_dependent_pbe0": 9.42, "dielectric_dependent_pbe0_with_vibrations": 9.069}, "cations": {"Hf": {"anions_around": 5.429, "median_bond_angstrom": 2.01}, "Si": {"anions_around": 4.0, "median_bond_angstrom": 1.621}}, "largest_force_left_ev_angstrom": 0.024, "structure_from_learned_potential": {"lattice_angstrom": [[11.713, 0.0, 0.0], [0.0, 11.713, 0.0], [0.0, 0.0, 11.713]], "sites_fractional": [["O", 0.2054, 0.2353, 0.0732], ["Si", 0.1983, 0.9066, 0.8524], ["Si", 0.9829, 0.972, 0.0064], ["O", 0.6851, 0.7873, 0.6795], ["Hf", 0.4515, 0.3802, 0.2502], ["O", 0.0846, 0.5717, 0.8812], ["O", 0.5504, 0.3113, 0.1088], ["Hf", 0.6748, 0.968, 0.3366], ["O", 0.8939, 0.8702, 0.0395], ["O", 0.5598, 0.539, 0.7815], ["Si", 0.9021, 0.0921, 0.785], ["O", 0.4207, 0.3519, 0.7621], ["O", 0.8102, 0.6293, 0.2339], ["Si", 0.4318, 0.8322, 0.9805], ["O", 0.0988, 0.9315, 0.945], ["O", 0.2446, 0.6627, 0.1836], ["O", 0.1272, 0.4409, 0.0499], ["O", 0.2915, 0.5711, 0.9753], ["O", 0.8104, 0.1952, 0.7862], ["Si", 0.3426, 0.6161, 0.0973], ["O", 0.7719, 0.3275, 0.1258], ["O", 0.6032, 0.6696, 0.2662], ["Si", 0.1941, 0.5368, 0.5586], ["O", 0.1523, 0.3612, 0.2528], ["O", 0.4836, 0.937, 0.0487], ["O", 0.5024, 0.2328, 0.3947], ["O", 0.0273, 0.1333, 0.7396], ["Si", 0.2053, 0.3664, 0.3798], ["O", 0.5606, 0.0056, 0.4805], ["O", 0.8652, 0.2142, 0.2939], ["O", 0.693, 0.8124, 0.4373], ["Si", 0.6928, 0.6445, 0.1626], ["Si", 0.2856, 0.3548, 0.7357], ["Si", 0.4484, 0.9383, 0.4349], ["O", 0.0914, 0.592, 0.6299], ["O", 0.3711, 0.2059, 0.2258], ["O", 0.2785, 0.6385, 0.5113], ["O", 0.6168, 0.1266, 0.8931], ["Si", 0.4541, 0.133, 0.3138], ["O", 0.369, 0.8518, 0.505], ["Si", 0.3025, 0.1469, 0.1102], ["O", 0.7769, 0.8856, 0.2368], ["O", 0.9231, 0.7872, 0.6034], ["O", 0.7682, 0.256, 0.4875], ["O", 0.5221, 0.7942, 0.8838], ["O", 0.1091, 0.0444, 0.3408], ["Si", 0.8546, 0.1699, 0.4251], ["Hf", 0.0238, 0.7161, 0.7176], ["O", 0.2675, 0.4493, 0.6367], ["O", 0.2321, 0.2325, 0.7011], ["Si", 0.159, 0.1145, 0.6996], ["Si", 0.1854, 0.493, 0.9366], ["O", 0.9229, 0.439, 0.246], ["O", 0.8484, 0.9933, 0.7021], ["Si", 0.1106, 0.1267, 0.4525], ["Si", 0.1216, 0.7225, 0.1752], ["O", 0.187, 0.2395, 0.4323], ["Si", 0.887, 0.3127, 0.199], ["O", 0.1409, 0.4636, 0.4539], ["O", 0.6392, 0.3349, 0.8127], ["Si", 0.5463, 0.4088, 0.7422], ["Si", 0.3876, 0.7165, 0.5389], ["O", 0.9185, 0.0553, 0.918], ["O", 0.1578, 0.067, 0.568], ["O", 0.245, 0.0315, 0.1594], ["Si", 0.6717, 0.2014, 0.7934], ["Si", 0.7682, 0.8757, 0.0983], ["O", 0.2231, 0.0235, 0.7815], ["O", 0.0223, 0.0265, 0.1291], ["Hf", 0.5619, 0.085, 0.0433], ["O", 0.663, 0.5268, 0.0945], ["O", 0.6178, 0.1626, 0.6703], ["Si", 0.5844, 0.7422, 0.3792], ["Hf", 0.7887, 0.8794, 0.5929], ["O", 0.082, 0.724, 0.042], ["Hf", 0.6087, 0.2524, 0.532], ["Si", 0.9256, 0.5677, 0.1944], ["Si", 0.9968, 0.6472, 0.9635], ["O", 0.4218, 0.7237, 0.0669], ["O", 0.4049, 0.5111, 0.1597], ["O", 0.7956, 0.0402, 0.4343], ["O", 0.7045, 0.9908, 0.0632], ["Si", 0.6541, 0.3961, 0.1469], ["O", 0.1266, 0.8503, 0.2266], ["O", 0.9242, 0.5705, 0.0535], ["Si", 0.1248, 0.9883, 0.2149], ["O", 0.5139, 0.8586, 0.3342], ["O", 0.5729, 0.3955, 0.605], ["O", 0.3983, 0.1375, 0.0179], ["O", 0.032, 0.641, 0.2428], ["Hf", 0.5608, 0.7036, 0.7557], ["O", 0.3101, 0.8613, 0.9187], ["O", 0.3379, 0.3988, 0.3738], ["O", 0.6135, 0.418, 0.2806], ["O", 0.7041, 0.7524, 0.0757], ["O", 0.9795, 0.1639, 0.4798], ["O", 0.9916, 0.2734, 0.1187], ["O", 0.9292, 0.7081, 0.8606], ["Si", 0.1183, 0.327, 0.1251], ["O", 0.5634, 0.078, 0.2437], ["O", 0.2193, 0.3944, 0.8499], ["O", 0.1493, 0.8136, 0.7618], ["O", 0.4194, 0.714, 0.6709], ["O", 0.3737, 0.036, 0.3715], ["O", 0.5023, 0.6757, 0.4673]]}, "structure_after_r2scan": {"lattice_angstrom": [[11.715, -0.351, -0.255], [-0.351, 11.494, -0.023], [-0.255, -0.023, 11.586]], "sites_fractional": [["O", 0.1894, 0.2197, 0.0677], ["Si", 0.1901, 0.9067, 0.8567], ["Si", 0.983, 0.9781, 0.0039], ["O", 0.6792, 0.8158, 0.6807], ["Hf", 0.4522, 0.3858, 0.2551], ["O", 0.0733, 0.5625, 0.8789], ["O", 0.5389, 0.3032, 0.1048], ["Hf", 0.6859, 0.9715, 0.3099], ["O", 0.8748, 0.8862, 0.025], ["O", 0.6038, 0.5441, 0.7607], ["Si", 0.9149, 0.1124, 0.7826], ["O", 0.4301, 0.3817, 0.769], ["O", 0.8058, 0.6206, 0.2275], ["Si", 0.4272, 0.8325, 0.9798], ["O", 0.0931, 0.9265, 0.9492], ["O", 0.2399, 0.6552, 0.1901], ["O", 0.125, 0.4288, 0.0439], ["O", 0.2821, 0.5812, 0.9765], ["O", 0.823, 0.2115, 0.7905], ["Si", 0.3375, 0.62, 0.1033], ["O", 0.7591, 0.3209, 0.1157], ["O", 0.601, 0.6709, 0.258], ["Si", 0.1886, 0.541, 0.554], ["O", 0.1491, 0.3471, 0.25], ["O", 0.4931, 0.9458, 0.0333], ["O", 0.4994, 0.2443, 0.3963], ["O", 0.0398, 0.1627, 0.7416], ["Si", 0.2088, 0.3681, 0.3775], ["O", 0.575, 0.0284, 0.4741], ["O", 0.8438, 0.2003, 0.2879], ["O", 0.6911, 0.8165, 0.4351], ["Si", 0.6872, 0.642, 0.1566], ["Si", 0.2956, 0.3688, 0.7348], ["Si", 0.4629, 0.9454, 0.4324], ["O", 0.0857, 0.5889, 0.6231], ["O", 0.3628, 0.2106, 0.225], ["O", 0.2697, 0.6494, 0.5044], ["O", 0.6482, 0.1303, 0.9198], ["Si", 0.45, 0.1398, 0.3132], ["O", 0.3934, 0.8557, 0.5115], ["Si", 0.2947, 0.1439, 0.1066], ["O", 0.7981, 0.8683, 0.2475], ["O", 0.9119, 0.7825, 0.6074], ["O", 0.7711, 0.2411, 0.4943], ["O", 0.5062, 0.7775, 0.8865], ["O", 0.1133, 0.0417, 0.3452], ["Si", 0.8569, 0.1661, 0.4249], ["Hf", 0.0117, 0.7028, 0.7164], ["O", 0.2686, 0.46, 0.6335], ["O", 0.2545, 0.2363, 0.6997], ["Si", 0.1643, 0.1244, 0.7042], ["Si", 0.1794, 0.4909, 0.933], ["O", 0.913, 0.4272, 0.2519], ["O", 0.8635, 0.0112, 0.6935], ["Si", 0.1153, 0.13, 0.4541], ["Si", 0.1187, 0.7135, 0.1809], ["O", 0.2036, 0.2406, 0.4375], ["Si", 0.8739, 0.3018, 0.1939], ["O", 0.1381, 0.4602, 0.4465], ["O", 0.644, 0.334, 0.824], ["Si", 0.5637, 0.4093, 0.7391], ["Si", 0.3928, 0.714, 0.5326], ["O", 0.9352, 0.0726, 0.9164], ["O", 0.1504, 0.0679, 0.5742], ["O", 0.2456, 0.0231, 0.1615], ["Si", 0.6852, 0.2028, 0.8079], ["Si", 0.7695, 0.8779, 0.1095], ["O", 0.2161, 0.0292, 0.7908], ["O", 0.0233, 0.0216, 0.1343], ["Hf", 0.5562, 0.1044, 0.0538], ["O", 0.6526, 0.5245, 0.0799], ["O", 0.6235, 0.1457, 0.6903], ["Si", 0.5819, 0.7437, 0.3716], ["Hf", 0.7932, 0.8894, 0.5859], ["O", 0.072, 0.7168, 0.0466], ["Hf", 0.6125, 0.2186, 0.5384], ["Si", 0.9178, 0.5564, 0.196], ["Si", 0.9875, 0.6324, 0.963], ["O", 0.4153, 0.7371, 0.0828], ["O", 0.4031, 0.5125, 0.1569], ["O", 0.8065, 0.0289, 0.4333], ["O", 0.6977, 0.9964, 0.1249], ["Si", 0.6474, 0.3936, 0.1377], ["O", 0.126, 0.8426, 0.2358], ["O", 0.9178, 0.5506, 0.0536], ["Si", 0.1264, 0.9818, 0.2206], ["O", 0.5194, 0.8667, 0.3274], ["O", 0.5799, 0.3671, 0.6067], ["O", 0.3898, 0.1366, 0.0163], ["O", 0.0286, 0.6303, 0.2492], ["Hf", 0.5723, 0.7083, 0.7575], ["O", 0.3028, 0.8617, 0.922], ["O", 0.3397, 0.4149, 0.371], ["O", 0.6195, 0.4228, 0.2723], ["O", 0.698, 0.7551, 0.0726], ["O", 0.9885, 0.1784, 0.4669], ["O", 0.9765, 0.2647, 0.1157], ["O", 0.9179, 0.6932, 0.8597], ["Si", 0.1088, 0.3138, 0.1201], ["O", 0.5554, 0.0913, 0.2427], ["O", 0.2212, 0.3992, 0.8441], ["O", 0.1364, 0.8115, 0.7632], ["O", 0.4327, 0.6943, 0.6632], ["O", 0.3766, 0.0343, 0.3725], ["O", 0.4926, 0.6713, 0.4491]]}, "run_times": ["r²SCAN and HSE06 on the channel's crystal in our DFT code (8 atoms): 52 s on 16 vCPUs (AMD EPYC).", "melt, quench and vibrations of the glass with PET-MAD, 6 runs (105 atoms): 878 to 936 s each on 4 vCPUs (Intel Xeon).", "r²SCAN relaxation of the glass in our DFT code, 6 runs (105 atoms): 92 to 231 s each on 16 vCPUs (AMD EPYC, Intel Xeon).", "levels of the glass in our DFT code, once with HSE06 and twice with dielectric-dependent PBE0, 6 runs (105 atoms): 227 to 608 s each on 16 vCPUs (AMD EPYC, Intel Xeon).", "melt and quench of the insulator on the channel with PET-MAD, 10 runs (265 atoms): 1,218 to 4,780 s each on 16 vCPUs (AMD EPYC).", "r²SCAN relaxation of the stack in our DFT code, 10 runs (265 atoms): 267 to 689 s each on 16 vCPUs (AMD EPYC, Intel Xeon)."]}